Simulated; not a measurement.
{"material": "YIr on InGaAs₂(001)", "family": "metallic compounds on III–V and II–VI semiconductors", "design": {"semiconductor": "InGaAs2", "face": "(001)", "contact": "YIr"}, "name": "YIr on InGaAs₂(001)", "semiconductor": "InGaAs2", "semiconductor_face": "(001)", "contact": "YIr", "contact_structure": "relaxed from COD 1523282", "contact_space_group": "Pm-3m", "spin": "none, so any magnetic order is left out", "terminating_element": null, "segregated_element": null, "method": "Periodic cells of alternating semiconductor and contact, each with two interfaces and its own orientation of the contact, which takes the strain. The learned potential PET-MAD chose each cell's endings and arrangement. Our DFT code then relaxed all but the semiconductor's middle in r²SCAN (PAW, 480 eV). A barrier joins r²SCAN's Fermi level to the bulk's HSE06 band edges through the electrostatic potential in that middle, with spin–orbit coupling in the valence edge. It and the interface energy are means of the cell's two interfaces. The interface energy is against the bulk semiconductor and the strained contact, whose strain energy is the learned potential's, at the chemical potentials given, which are in the middle of any range that is left free, and against the pure element for any added atoms. That with no reservoir has each cell at the potentials that favour it least, of those that the two crystals allow with the difference between the two mixed elements held as given. A relaxation has settled once its forces are under 0.12 eV/Å and the next step promises under 0.03 eV, or once they are under 0.35 eV/Å and two steps have gained under 0.03 eV.", "check_against_measurements": {"summary": "This method failed its comparison with measurements on such contacts. Against 47 published barriers of cleanly laid contacts on III–V crystals, nearly all pure metals and two on an antimony-covered face, it was 0.30 eV off (root mean square), and 0.19 eV too low on average. The difference between two contacts on one crystal was 0.22 eV off, which is worse than the 0.17 eV of predicting none, though the difference between two semiconductors under one metal did beat that. These compounds, the ordered alloys and interface energies are unchecked. So these values are this method's, and aren't known to be a real contact's.", "properties": {}}, "notes": ["arsenic's chemical potential is against its layers as r²SCAN relaxed them, which lie much further apart than in grey arsenic", "every interface is clean and at 0 K; the search lets the outer 3 to 4 Å of each crystal mix, which for a reactive metal can take up most or all of the contact, as that may be only 11 Å thick", "the search is short and can miss the lowest arrangement, and the barriers have no image lowering or band bending", "the k-mesh is shifted to leave out the zone's centre, so states at a band's very edge aren't sampled; a negative barrier means that the Fermi level lies in the band, and its size is rough", "VASP supplied the band edges' small steps from the k-mesh to the true extrema, and the spin–orbit shift", "the two mixed elements' chemical potentials differ as the energies of formation of InAs and GaAs do, or as nearly as the contact allows", "InGaAs₂ is an ordered crystal, which stands for the alloy with equal parts"], "caution": "Some of these results are doubtful; see the notes after them.", "electron_barrier_eV": -0.39, "hole_barrier_eV": 0.9, "hse06_band_gap_eV": 0.52, "interface_energy_J_per_m2": -0.28, "interface_energy_with_no_reservoir_J_per_m2": 0.54, "values_are": "means over the cells", "cells_without_a_result": 0, "barrier_standard_error_eV": 0.07, "barrier_standard_error_is": "from the 0.14 eV by which such a contact's cells usually scatter", "chemical_potentials_against_the_elements_eV": {"In": -0.36, "Ga": -0.49, "As": -0.36, "Y": -0.88, "Ir": -0.88}, "cells": [{"contact_face": "(111)", "contact_strains_percent": [3.2, -0.7], "area_angstrom2": 103.5, "formula": "As54Ga24In24Ir27Y36", "electron_barrier_eV": -0.47, "hole_barrier_eV": 0.99, "interface_energy_J_per_m2": -0.22, "rough_electron_barriers_at_the_semiconductors_upper_and_lower_faces_from_the_field_in_its_middle_eV": [-0.35, -0.59], "k_mesh": [4, 2, 1], "largest_force_eV_per_angstrom": 0.113, "relaxation_settled": true, "thickest_mixed_layer_angstrom": 3.0, "contact_atoms": 63, "contact_atoms_over_3.6_angstrom_from_the_semiconductors": 36, "structure_from_the_learned_potential": {"lattice_angstrom": [[-8.308, 0.0, 0.0], [-4.154, -12.462, 0.0], [4.18, 2.406, 38.484]], "species": ["Ir", "Ir", "Ir", "Ir", "Ir", "Y", "Y", "Y", "Y", "Y", "Ir", "Ir", "Ir", "Ir", "Y", "Y", "Y", "Y", "Y", "Y", "As", "As", "As", "As", "As", "As", "In", "In", "In", "In", "In", "In", "As", "As", "As", "As", "As", "As", "Ga", "Ga", "Ga", "Ga", "Ga", "Ga", "As", "As", "As", "As", "As", "As", "In", "In", "In", "In", "In", "In", "As", "As", "As", "As", "As", "As", "Ga", "Ga", "Ga", "Ga", "Ga", "Ga", "As", "As", "As", "As", "As", "As", "In", "In", "In", "In", "In", "In", "As", "As", "As", "As", "As", "As", "Ga", "Ga", "Ga", "Ga", "Ga", "Ga", "As", "As", "As", "As", "As", "As", "In", "In", "In", "In", "In", "In", "As", "As", "As", "As", "As", "As", "Ga", "Ga", "Ga", "Ga", "Ga", "Y", "As", "As", "As", "As", "As", "As", "Y", "Y", "Y", "Y", "Ga", "Ir", "Ir", "Ir", "Y", "Y", "Y", "Y", "Y", "Ir", "Ir", "Ir", "Ir", "Ir", "Y", "Y", "Y", "Y", "Y", "Ir", "Ir", "Ir", "Ir", "Ir", "Y", "Y", "Y", "Y", "Y", "Ir", "Ir", "Ir", "Ir", "Ir", "Y", "Y", "Y", "Y", "Y"], "cartesian_positions_angstrom": [[-8.516, -4.2, -16.43], [-8.364, -9.156, -16.347], [-4.295, -11.489, -16.43], [-4.318, -1.678, -16.336], [-4.375, -6.523, -16.137], [-9.846, -6.826, -15.547], [-9.764, -11.593, -15.623], [-1.417, -1.564, -15.546], [-6.064, -4.016, -15.279], [-5.692, -8.962, -15.322], [-6.965, -11.716, -14.625], [-6.986, -1.266, -14.6], [-11.078, -9.128, -14.535], [-1.602, -4.276, -14.194], [-4.188, -11.316, -13.531], [-4.214, -1.665, -13.45], [-4.059, -6.287, -13.302], [-8.42, -9.915, -13.172], [-8.387, -5.968, -12.558], [-8.33, -2.387, -12.538], [-6.234, -8.188, -12.193], [-10.449, -8.178, -12.18], [-6.088, -4.208, -12.106], [-6.181, -0.048, -12.063], [-2.191, -0.015, -12.091], [-2.359, -4.151, -11.843], [-6.218, -10.319, -10.389], [-10.402, -10.315, -10.357], [-6.107, -6.264, -10.258], [-6.067, -2.029, -10.234], [-2.209, -1.972, -10.191], [-2.167, -6.274, -10.153], [-8.283, -2.085, -8.778], [-8.3, -10.352, -8.763], [-8.267, -6.245, -8.732], [-4.164, -10.369, -8.76], [-4.174, -6.264, -8.554], [-4.155, -2.059, -8.522], [-8.294, -8.328, -7.318], [-8.298, -4.149, -7.348], [-4.16, -8.38, -7.249], [-4.154, -4.165, -7.198], [-4.156, 0.092, -7.258], [0.011, 0.012, -7.354], [-10.367, -8.314, -5.949], [-2.04, -4.157, -5.943], [-6.241, -8.319, -5.934], [-6.259, -4.154, -5.935], [-6.248, 0.014, -5.952], [-2.052, 0.007, -5.961], [-10.385, -10.385, -4.323], [-2.077, -6.231, -4.323], [-6.231, -10.385, -4.323], [-6.231, -6.231, -4.323], [-6.231, -2.077, -4.323], [-2.077, -2.077, -4.323], [-8.308, -10.385, -2.726], [-8.308, -6.231, -2.726], [-4.154, -10.385, -2.726], [-4.154, -6.231, -2.726], [-4.154, -2.077, -2.726], [-8.308, -2.077, -2.726], [-8.308, -8.308, -1.363], [-8.308, -4.154, -1.363], [-4.154, -8.308, -1.363], [-4.154, -4.154, -1.363], [-4.154, 0.0, -1.363], [0.0, 0.0, -1.363], [-10.385, -8.308, 0.0], [-2.077, -4.154, 0.0], [-6.231, -8.308, 0.0], [-6.231, -4.154, 0.0], [-6.231, 0.0, 0.0], [-2.077, 0.0, 0.0], [-10.385, -10.385, 1.597], [-2.077, -6.231, 1.597], [-6.231, -10.385, 1.597], [-6.231, -6.231, 1.597], [-6.231, -2.077, 1.597], [-2.077, -2.077, 1.597], [-8.308, -10.385, 3.195], [-8.308, -6.231, 3.195], [-4.154, -10.385, 3.195], [-4.154, -6.231, 3.195], [-4.154, -2.077, 3.195], [-8.308, -2.077, 3.195], [-8.308, -8.308, 4.557], [-8.308, -4.154, 4.557], [-4.154, -8.308, 4.557], [-4.154, -4.154, 4.557], [-4.154, 0.0, 4.557], [0.0, 0.0, 4.557], [-10.393, -8.368, 5.928], [-2.073, -4.168, 5.931], [-6.225, -8.308, 5.955], [-6.232, -4.166, 5.96], [-6.221, -0.002, 5.944], [-2.088, 0.053, 5.92], [-2.055, -2.037, 7.436], [-10.356, -6.288, 7.466], [-6.188, -2.074, 7.526], [-10.438, -10.417, 7.569], [-6.29, -10.363, 7.565], [-6.214, -6.244, 7.563], [-8.315, -2.052, 9.058], [-4.07, -2.089, 9.121], [-8.328, -6.259, 9.126], [-4.076, -6.245, 9.138], [-4.224, -10.451, 9.206], [-8.372, -10.348, 9.214], [-3.926, -4.16, 10.498], [-4.186, -8.343, 10.48], [-8.336, -12.473, 10.47], [-0.136, -0.161, 10.518], [-8.434, -8.188, 10.552], [-8.334, -4.11, 10.93], [-5.834, -4.338, 11.954], [-6.261, -0.154, 12.031], [-6.253, -8.27, 12.057], [-2.273, -0.093, 12.13], [-10.574, -8.352, 12.137], [-2.33, -4.211, 12.55], [-8.404, -10.147, 12.802], [-4.259, -10.752, 12.81], [-4.392, -1.988, 13.141], [-4.317, -6.489, 13.166], [-8.574, -4.195, 14.01], [-6.149, -4.162, 14.373], [-9.952, -11.743, 14.351], [-5.8, -9.172, 14.358], [-7.23, -1.572, 15.184], [-7.2, -6.842, 15.139], [-6.969, -11.838, 15.178], [-11.113, -9.082, 15.178], [-3.024, -4.198, 15.386], [-4.42, -1.776, 16.086], [-4.407, -6.644, 16.084], [-4.307, -11.576, 16.141], [-8.445, -9.322, 16.104], [-8.546, -4.192, 16.391], [-1.583, -1.724, 17.279], [-9.849, -11.696, 17.196], [-5.68, -9.206, 17.179], [-9.875, -6.682, 17.221], [-5.768, -4.21, 17.228], [-7.072, -11.715, 18.097], [-11.216, -9.168, 18.082], [-7.126, -6.709, 18.084], [-2.912, -4.212, 18.243], [-7.154, -1.721, 18.189], [-8.458, -4.19, 19.292], [-4.378, -1.733, 19.14], [-4.289, -11.703, 19.136], [-8.454, -9.201, 19.068], [-4.32, -6.688, 19.126], [-1.575, -1.715, 20.212], [-9.858, -11.73, 20.122], [-5.683, -9.176, 20.051], [-9.845, -6.696, 20.143], [-5.662, -4.214, 20.146], [-7.085, -6.721, 21.045], [-2.9, -4.207, 21.141], [-7.156, -1.724, 21.308], [-7.055, -11.679, 21.008], [-11.157, -9.163, 21.012]]}, "structure_relaxed_in_r2scan": {"lattice_angstrom": [[-8.308, 0.0, 0.0], [-4.154, -12.462, 0.0], [4.18, 2.41, 38.462]], "species": ["Ir", "Ir", "Ir", "Ir", "Ir", "Y", "Y", "Y", "Y", "Y", "Ir", "Ir", "Ir", "Ir", "Y", "Y", "Y", "Y", "Y", "Y", "As", "As", "As", "As", "As", "As", "In", "In", "In", "In", "In", "In", "As", "As", "As", "As", "As", "As", "Ga", "Ga", "Ga", "Ga", "Ga", "Ga", "As", "As", "As", "As", "As", "As", "In", "In", "In", "In", "In", "In", "As", "As", "As", "As", "As", "As", "Ga", "Ga", "Ga", "Ga", "Ga", "Ga", "As", "As", "As", "As", "As", "As", "In", "In", "In", "In", "In", "In", "As", "As", "As", "As", "As", "As", "Ga", "Ga", "Ga", "Ga", "Ga", "Ga", "As", "As", "As", "As", "As", "As", "In", "In", "In", "In", "In", "In", "As", "As", "As", "As", "As", "As", "Ga", "Ga", "Ga", "Ga", "Ga", "Y", "As", "As", "As", "As", "As", "As", "Y", "Y", "Y", "Y", "Ga", "Ir", "Ir", "Ir", "Y", "Y", "Y", "Y", "Y", "Ir", "Ir", "Ir", "Ir", "Ir", "Y", "Y", "Y", "Y", "Y", "Ir", "Ir", "Ir", "Ir", "Ir", "Y", "Y", "Y", "Y", "Y", "Ir", "Ir", "Ir", "Ir", "Ir", "Y", "Y", "Y", "Y", "Y"], "cartesian_positions_angstrom": [[-8.543, -4.241, -16.448], [-8.387, -9.14, -16.346], [-4.294, -11.52, -16.439], [-4.319, -1.669, -16.321], [-4.372, -6.562, -16.132], [-9.864, -6.828, -15.525], [-9.779, -11.576, -15.596], [-1.443, -1.598, -15.538], [-6.084, -4.006, -15.284], [-5.728, -8.987, -15.311], [-6.996, -11.768, -14.618], [-7.018, -1.251, -14.629], [-11.156, -9.132, -14.527], [-1.474, -4.288, -14.176], [-4.194, -11.317, -13.524], [-4.255, -1.677, -13.426], [-4.084, -6.284, -13.295], [-8.403, -9.997, -13.113], [-8.355, -5.966, -12.544], [-8.301, -2.343, -12.536], [-6.222, -8.222, -12.184], [-10.434, -8.195, -12.248], [-6.074, -4.187, -12.121], [-6.19, -0.007, -12.036], [-2.217, -0.007, -12.096], [-2.387, -4.138, -11.864], [-6.214, -10.328, -10.395], [-10.401, -10.293, -10.352], [-6.109, -6.263, -10.271], [-6.064, -2.025, -10.237], [-2.228, -1.996, -10.214], [-2.184, -6.276, -10.201], [-8.293, -2.077, -8.769], [-8.294, -10.346, -8.728], [-8.282, -6.24, -8.728], [-4.163, -10.358, -8.73], [-4.169, -6.255, -8.551], [-4.156, -2.063, -8.506], [-8.287, -8.314, -7.327], [-8.299, -4.146, -7.368], [-4.154, -8.366, -7.254], [-4.159, -4.167, -7.202], [-4.154, 0.093, -7.267], [0.012, 0.009, -7.368], [-10.362, -8.309, -5.934], [-2.041, -4.158, -5.934], [-6.238, -8.311, -5.917], [-6.263, -4.155, -5.918], [-6.248, 0.012, -5.939], [-2.051, 0.006, -5.944], [-10.385, -10.385, -4.323], [-2.077, -6.231, -4.323], [-6.231, -10.385, -4.323], [-6.231, -6.231, -4.323], [-6.231, -2.077, -4.323], [-2.077, -2.077, -4.323], [-8.308, -10.385, -2.726], [-8.308, -6.231, -2.726], [-4.154, -10.385, -2.726], [-4.154, -6.231, -2.726], [-4.154, -2.077, -2.726], [-8.308, -2.077, -2.726], [-8.308, -8.308, -1.363], [-8.308, -4.154, -1.363], [-4.154, -8.308, -1.363], [-4.154, -4.154, -1.363], [-4.154, 0.0, -1.363], [0.0, 0.0, -1.363], [-10.385, -8.308, 0.0], [-2.077, -4.154, 0.0], [-6.231, -8.308, 0.0], [-6.231, -4.154, 0.0], [-6.231, 0.0, 0.0], [-2.077, 0.0, 0.0], [-10.385, -10.385, 1.597], [-2.077, -6.231, 1.597], [-6.231, -10.385, 1.597], [-6.231, -6.231, 1.597], [-6.231, -2.077, 1.597], [-2.077, -2.077, 1.597], [-8.308, -10.385, 3.195], [-8.308, -6.231, 3.195], [-4.154, -10.385, 3.195], [-4.154, -6.231, 3.195], [-4.154, -2.077, 3.195], [-8.308, -2.077, 3.195], [-8.308, -8.308, 4.557], [-8.308, -4.154, 4.557], [-4.154, -8.308, 4.557], [-4.154, -4.154, 4.557], [-4.154, 0.0, 4.557], [0.0, 0.0, 4.557], [-10.39, -8.359, 5.918], [-2.073, -4.167, 5.914], [-6.228, -8.302, 5.937], [-6.232, -4.166, 5.938], [-6.224, -0.0, 5.929], [-2.085, 0.05, 5.91], [-2.062, -2.043, 7.454], [-10.355, -6.277, 7.486], [-6.191, -2.078, 7.534], [-10.429, -10.414, 7.58], [-6.283, -10.362, 7.574], [-6.212, -6.237, 7.57], [-8.318, -2.085, 9.057], [-4.085, -2.079, 9.105], [-8.323, -6.207, 9.13], [-4.085, -6.246, 9.121], [-4.214, -10.446, 9.186], [-8.362, -10.339, 9.197], [-3.91, -4.158, 10.504], [-4.188, -8.342, 10.476], [-8.347, -12.469, 10.469], [-0.129, -0.167, 10.505], [-8.42, -8.169, 10.536], [-8.314, -4.095, 11.023], [-5.806, -4.37, 11.952], [-6.257, -0.177, 12.004], [-6.245, -8.25, 12.027], [-2.263, -0.122, 12.079], [-10.552, -8.315, 12.08], [-2.363, -4.21, 12.521], [-8.415, -10.157, 12.842], [-4.274, -10.742, 12.848], [-4.374, -1.996, 13.147], [-4.289, -6.495, 13.178], [-8.628, -4.197, 14.02], [-6.244, -4.151, 14.355], [-10.013, -11.762, 14.316], [-5.845, -9.142, 14.328], [-7.227, -1.601, 15.209], [-7.187, -6.798, 15.167], [-6.968, -11.855, 15.174], [-11.107, -9.066, 15.178], [-3.019, -4.199, 15.397], [-4.398, -1.766, 16.08], [-4.372, -6.667, 16.081], [-4.305, -11.578, 16.123], [-8.442, -9.317, 16.078], [-8.548, -4.187, 16.408], [-1.577, -1.723, 17.277], [-9.849, -11.698, 17.173], [-5.684, -9.207, 17.159], [-9.863, -6.683, 17.224], [-5.771, -4.207, 17.215], [-7.066, -11.698, 18.077], [-11.211, -9.19, 18.072], [-7.108, -6.69, 18.1], [-2.916, -4.218, 18.247], [-7.148, -1.732, 18.223], [-8.47, -4.184, 19.299], [-4.376, -1.731, 19.117], [-4.29, -11.705, 19.135], [-8.445, -9.2, 19.058], [-4.313, -6.692, 19.106], [-1.591, -1.714, 20.21], [-9.853, -11.719, 20.087], [-5.664, -9.179, 20.03], [-9.841, -6.694, 20.146], [-5.65, -4.221, 20.114], [-7.079, -6.73, 21.033], [-2.917, -4.217, 21.146], [-7.17, -1.733, 21.316], [-7.062, -11.675, 20.995], [-11.162, -9.165, 21.0]]}}, {"contact_face": "(110)", "contact_strains_percent": [7.0, -2.3], "area_angstrom2": 86.3, "formula": "As43Ga20In20Ir23Y31", "electron_barrier_eV": -0.31, "hole_barrier_eV": 0.83, "interface_energy_J_per_m2": -0.41, "k_mesh": [6, 2, 1], "largest_force_eV_per_angstrom": 0.093, "relaxation_settled": true, "thickest_mixed_layer_angstrom": 4.3, "contact_atoms": 54, "contact_atoms_over_3.6_angstrom_from_the_semiconductors": 21, "structure_from_the_learned_potential": {"lattice_angstrom": [[4.154, 4.154, 0.0], [-12.462, 8.308, 0.0], [2.901, 1.758, 37.891]], "species": ["Y", "Y", "Y", "Ir", "Y", "Y", "Ir", "Ir", "Ir", "Ir", "Ir", "Ir", "As", "As", "Y", "Y", "Y", "Y", "As", "Y", "As", "As", "In", "In", "In", "In", "In", "Y", "As", "As", "As", "As", "As", "Ga", "Ga", "Ga", "Ga", "Ga", "As", "As", "As", "As", "As", "In", "In", "In", "In", "In", "As", "As", "As", "As", "As", "Ga", "Ga", "Ga", "Ga", "Ga", "As", "As", "As", "As", "As", "In", "In", "In", "In", "In", "As", "As", "As", "As", "As", "Ga", "Ga", "Ga", "Ga", "Ga", "As", "As", "As", "As", "As", "In", "In", "In", "In", "In", "As", "As", "As", "As", "As", "Y", "Ga", "Ga", "Ga", "Y", "As", "Y", "Ir", "As", "Y", "Y", "As", "Ga", "Ga", "Ir", "Ir", "Y", "Ir", "Y", "Ir", "Ir", "Y", "Y", "Y", "Ir", "Ir", "Ir", "Ir", "Ir", "Y", "Y", "Y", "Y", "Y", "Ir", "Ir", "Ir", "Ir", "Ir", "Y", "Y", "Y", "Y", "Y"], "cartesian_positions_angstrom": [[-2.853, 5.448, -16.194], [3.732, 3.514, -16.23], [-6.396, 5.739, -16.091], [-1.672, 2.044, -16.068], [0.261, 4.244, -16.134], [-9.662, 6.932, -15.847], [-7.616, 9.057, -15.966], [1.645, 1.439, -15.884], [-4.298, 3.04, -15.54], [-4.776, 8.068, -15.266], [-2.402, 7.601, -14.416], [-2.169, 3.67, -14.068], [-6.865, 7.632, -13.986], [2.014, 3.703, -13.875], [-0.104, 1.652, -13.553], [-8.755, 9.669, -13.404], [-0.007, 5.887, -13.058], [-8.478, 5.309, -12.876], [-10.623, 7.427, -12.493], [-4.105, 5.552, -13.0], [-2.073, 7.85, -11.999], [-1.648, 3.792, -11.696], [-6.354, 9.568, -10.342], [1.715, 3.168, -11.093], [-6.144, 6.642, -10.584], [-1.993, 1.622, -10.09], [-2.052, 5.954, -10.043], [-10.438, 8.623, -9.774], [-8.392, 10.46, -8.829], [-8.322, 6.379, -8.917], [0.118, 2.055, -8.595], [-4.26, 6.227, -8.693], [0.061, 6.24, -8.569], [-8.201, 8.401, -7.321], [-4.2, 4.19, -7.247], [-4.133, 8.408, -7.42], [-0.044, 0.014, -7.191], [-0.017, 4.147, -7.243], [-10.338, 8.296, -5.959], [-6.282, 4.172, -5.944], [-6.167, 8.322, -5.964], [2.051, 4.137, -5.887], [-2.099, 4.155, -5.917], [-6.231, 10.385, -4.323], [-2.077, 6.231, -4.323], [-6.231, 6.231, -4.323], [-10.385, 10.385, -4.323], [-2.077, 2.077, -4.323], [-8.308, 6.231, -2.726], [0.0, 6.231, -2.726], [-4.154, 6.231, -2.726], [-8.308, 10.385, -2.726], [0.0, 2.077, -2.726], [-8.308, 8.308, -1.363], [-4.154, 4.154, -1.363], [-4.154, 8.308, -1.363], [0.0, 0.0, -1.363], [0.0, 4.154, -1.363], [-10.385, 8.308, 0.0], [-6.231, 4.154, 0.0], [-6.231, 8.308, 0.0], [2.077, 4.154, 0.0], [-2.077, 4.154, 0.0], [-6.231, 10.385, 1.597], [-2.077, 6.231, 1.597], [-6.231, 6.231, 1.597], [-10.385, 10.385, 1.597], [-2.077, 2.077, 1.597], [-8.308, 6.231, 3.195], [0.0, 6.231, 3.195], [-4.154, 6.231, 3.195], [-8.308, 10.385, 3.195], [0.0, 2.077, 3.195], [-8.308, 8.308, 4.557], [-4.154, 4.154, 4.557], [-4.154, 8.308, 4.557], [0.0, 0.0, 4.557], [0.0, 4.154, 4.557], [-10.374, 8.283, 6.009], [-6.241, 4.175, 5.928], [-6.243, 8.14, 5.912], [2.075, 4.249, 5.898], [-2.062, 4.176, 5.941], [-6.247, 10.167, 7.452], [2.126, 2.22, 7.453], [-2.158, 6.267, 7.503], [-1.997, 2.13, 7.553], [-6.374, 6.144, 7.671], [0.0, 6.428, 9.082], [-8.302, 10.357, 9.133], [-4.206, 6.504, 9.136], [0.068, 1.986, 9.19], [-8.416, 5.918, 9.416], [-10.235, 8.163, 9.824], [0.061, 4.229, 10.136], [-4.054, 4.524, 10.389], [-7.292, 7.09, 11.41], [-4.279, 7.998, 11.69], [-1.979, 4.369, 11.822], [-8.351, 10.588, 11.924], [-9.612, 6.594, 12.176], [1.765, 4.134, 12.016], [-0.379, 2.034, 12.257], [0.039, 6.456, 12.294], [-5.738, 4.653, 12.325], [-10.5, 8.821, 12.798], [-6.588, 8.754, 13.344], [-8.734, 9.341, 14.538], [-1.572, 7.303, 14.566], [-3.654, 5.271, 14.468], [-4.671, 7.909, 14.61], [-7.072, 6.024, 14.562], [-2.475, 2.361, 14.67], [0.708, 1.499, 14.819], [2.765, 3.676, 14.814], [-0.435, 4.407, 14.832], [-6.287, 11.104, 14.962], [1.155, 3.954, 17.143], [-7.976, 11.496, 17.174], [-2.109, 4.991, 16.996], [-5.348, 5.758, 16.943], [-8.626, 6.449, 17.114], [-0.925, 1.954, 17.16], [-10.004, 9.411, 17.213], [-4.152, 2.856, 16.984], [-3.251, 7.831, 17.055], [-6.624, 8.493, 17.004], [0.757, 1.597, 19.489], [-8.207, 8.794, 19.482], [-2.588, 2.526, 19.377], [-1.701, 7.402, 19.415], [-5.012, 8.179, 19.46], [2.894, 3.62, 19.487], [-10.431, 6.823, 19.479], [-0.449, 4.528, 19.532], [-3.761, 5.332, 19.29], [-7.027, 6.068, 19.647]]}, "structure_relaxed_in_r2scan": {"lattice_angstrom": [[4.154, 4.154, 0.0], [-12.462, 8.308, 0.0], [2.85, 1.649, 37.937]], "species": ["Y", "Y", "Y", "Ir", "Y", "Y", "Ir", "Ir", "Ir", "Ir", "Ir", "Ir", "As", "As", "Y", "Y", "Y", "Y", "As", "Y", "As", "As", "In", "In", "In", "In", "In", "Y", "As", "As", "As", "As", "As", "Ga", "Ga", "Ga", "Ga", "Ga", "As", "As", "As", "As", "As", "In", "In", "In", "In", "In", "As", "As", "As", "As", "As", "Ga", "Ga", "Ga", "Ga", "Ga", "As", "As", "As", "As", "As", "In", "In", "In", "In", "In", "As", "As", "As", "As", "As", "Ga", "Ga", "Ga", "Ga", "Ga", "As", "As", "As", "As", "As", "In", "In", "In", "In", "In", "As", "As", "As", "As", "As", "Y", "Ga", "Ga", "Ga", "Y", "As", "Y", "Ir", "As", "Y", "Y", "As", "Ga", "Ga", "Ir", "Ir", "Y", "Ir", "Y", "Ir", "Ir", "Y", "Y", "Y", "Ir", "Ir", "Ir", "Ir", "Ir", "Y", "Y", "Y", "Y", "Y", "Ir", "Ir", "Ir", "Ir", "Ir", "Y", "Y", "Y", "Y", "Y"], "cartesian_positions_angstrom": [[-2.87, 5.499, -16.237], [3.733, 3.606, -16.208], [-6.392, 5.743, -16.119], [-1.748, 2.158, -16.12], [0.257, 4.305, -16.162], [-9.632, 7.042, -15.876], [-7.577, 9.167, -15.942], [1.662, 1.505, -15.891], [-4.276, 3.165, -15.499], [-4.798, 8.053, -15.284], [-2.458, 7.6, -14.419], [-2.17, 3.675, -14.009], [-6.911, 7.651, -14.031], [1.95, 3.638, -13.887], [-0.183, 1.661, -13.592], [-8.747, 9.714, -13.369], [-0.093, 5.831, -13.11], [-8.48, 5.292, -12.934], [-10.627, 7.457, -12.454], [-4.189, 5.472, -13.046], [-2.078, 7.772, -11.996], [-1.532, 3.719, -11.661], [-6.341, 9.605, -10.316], [1.643, 3.161, -11.13], [-6.176, 6.658, -10.642], [-2.02, 1.594, -10.096], [-2.05, 5.904, -10.078], [-10.424, 8.682, -9.766], [-8.378, 10.445, -8.742], [-8.306, 6.373, -8.863], [0.084, 2.029, -8.566], [-4.266, 6.21, -8.712], [0.038, 6.228, -8.556], [-8.196, 8.376, -7.294], [-4.196, 4.196, -7.261], [-4.105, 8.378, -7.43], [-0.036, -0.009, -7.173], [-0.029, 4.137, -7.238], [-10.335, 8.299, -5.932], [-6.265, 4.168, -5.93], [-6.145, 8.314, -5.948], [2.044, 4.137, -5.88], [-2.108, 4.152, -5.909], [-6.231, 10.385, -4.323], [-2.077, 6.231, -4.323], [-6.231, 6.231, -4.323], [-10.385, 10.385, -4.323], [-2.077, 2.077, -4.323], [-8.308, 6.231, -2.726], [0.0, 6.231, -2.726], [-4.154, 6.231, -2.726], [-8.308, 10.385, -2.726], [0.0, 2.077, -2.726], [-8.308, 8.308, -1.363], [-4.154, 4.154, -1.363], [-4.154, 8.308, -1.363], [0.0, 0.0, -1.363], [0.0, 4.154, -1.363], [-10.385, 8.308, 0.0], [-6.231, 4.154, 0.0], [-6.231, 8.308, 0.0], [2.077, 4.154, 0.0], [-2.077, 4.154, 0.0], [-6.231, 10.385, 1.597], [-2.077, 6.231, 1.597], [-6.231, 6.231, 1.597], [-10.385, 10.385, 1.597], [-2.077, 2.077, 1.597], [-8.308, 6.231, 3.195], [0.0, 6.231, 3.195], [-4.154, 6.231, 3.195], [-8.308, 10.385, 3.195], [0.0, 2.077, 3.195], [-8.308, 8.308, 4.557], [-4.154, 4.154, 4.557], [-4.154, 8.308, 4.557], [0.0, 0.0, 4.557], [0.0, 4.154, 4.557], [-10.371, 8.272, 5.999], [-6.227, 4.187, 5.894], [-6.234, 8.166, 5.888], [2.078, 4.236, 5.887], [-2.06, 4.19, 5.922], [-6.229, 10.163, 7.488], [2.17, 2.202, 7.46], [-2.123, 6.292, 7.497], [-1.966, 2.134, 7.531], [-6.334, 6.163, 7.631], [0.032, 6.448, 9.049], [-8.28, 10.361, 9.163], [-4.178, 6.542, 9.09], [0.105, 1.983, 9.141], [-8.339, 5.927, 9.306], [-10.208, 8.135, 9.904], [0.093, 4.241, 10.075], [-4.03, 4.555, 10.349], [-7.335, 7.023, 11.408], [-4.365, 8.006, 11.677], [-1.95, 4.392, 11.748], [-8.398, 10.516, 11.976], [-9.584, 6.553, 12.361], [1.787, 4.189, 11.97], [-0.333, 2.08, 12.171], [0.05, 6.464, 12.253], [-5.764, 4.678, 12.232], [-10.557, 8.811, 12.778], [-6.651, 8.756, 13.496], [-8.808, 9.448, 14.566], [-1.624, 7.328, 14.514], [-3.681, 5.252, 14.456], [-4.706, 7.83, 14.582], [-7.12, 5.95, 14.531], [-2.548, 2.369, 14.685], [0.698, 1.614, 14.794], [2.768, 3.77, 14.79], [-0.48, 4.387, 14.762], [-6.255, 11.196, 15.018], [1.119, 4.016, 17.134], [-8.006, 11.515, 17.189], [-2.161, 4.92, 16.992], [-5.407, 5.722, 16.945], [-8.648, 6.406, 17.148], [-0.948, 1.978, 17.161], [-10.054, 9.466, 17.21], [-4.223, 2.82, 16.964], [-3.311, 7.796, 17.047], [-6.69, 8.476, 17.01], [0.724, 1.539, 19.521], [-8.264, 8.854, 19.516], [-2.647, 2.469, 19.396], [-1.751, 7.365, 19.421], [-5.057, 8.157, 19.499], [2.834, 3.595, 19.502], [-10.448, 6.835, 19.496], [-0.517, 4.515, 19.534], [-3.816, 5.28, 19.276], [-7.072, 6.052, 19.675]]}}, {"contact_face": "(110)", "contact_strains_percent": [5.3, -0.7], "area_angstrom2": 103.5, "formula": "As54Ga24In24Ir27Y35", "electron_barrier_eV": -0.34, "hole_barrier_eV": 0.86, "interface_energy_J_per_m2": -0.27, "depth_of_the_deepest_atom_whose_bonding_differs_from_the_bulks_angstrom": 4.6, "k_mesh": [4, 2, 1], "largest_force_eV_per_angstrom": 0.092, "relaxation_settled": true, "thickest_mixed_layer_angstrom": 4.8, "contact_atoms": 62, "contact_atoms_over_3.6_angstrom_from_the_semiconductors": 26, "structure_from_the_learned_potential": {"lattice_angstrom": [[4.154, 4.154, 0.0], [-12.462, 12.462, 0.0], [3.771, -3.978, 37.518]], "species": ["Y", "Ir", "Ir", "Y", "Ir", "Ir", "Y", "Ir", "Y", "Y", "Y", "Ir", "As", "As", "As", "As", "Ir", "Y", "Y", "In", "As", "As", "Y", "Y", "In", "In", "In", "In", "In", "As", "As", "As", "Y", "As", "As", "As", "Ga", "Ga", "Ga", "Ga", "Ga", "Ga", "As", "As", "As", "As", "As", "As", "In", "In", "In", "In", "In", "In", "As", "As", "As", "As", "As", "As", "Ga", "Ga", "Ga", "Ga", "Ga", "Ga", "As", "As", "As", "As", "As", "As", "In", "In", "In", "In", "In", "In", "As", "As", "As", "As", "As", "As", "Ga", "Ga", "Ga", "Ga", "Ga", "Ga", "As", "As", "As", "As", "As", "As", "In", "In", "In", "In", "In", "In", "As", "As", "As", "As", "As", "As", "Ga", "Ga", "Y", "Ga", "Ga", "Ga", "Ir", "As", "Y", "Y", "As", "Y", "Ga", "Y", "Y", "As", "As", "Ir", "As", "As", "Ir", "Ir", "Ir", "Ir", "Y", "Y", "Y", "Y", "Ir", "Y", "Ir", "Y", "Ir", "Ir", "Ir", "Ir", "Ir", "Ir", "Y", "Y", "Y", "Y", "Y", "Y", "Ir", "Ir", "Ir", "Ir", "Ir", "Ir", "Y", "Y", "Y", "Y", "Y", "Y"], "cartesian_positions_angstrom": [[-1.469, 8.705, -15.474], [-7.165, 7.668, -15.138], [-0.867, 0.874, -15.221], [-7.799, 14.94, -15.064], [-6.464, 12.305, -14.981], [-9.794, 12.841, -15.102], [1.25, 2.936, -14.913], [-0.116, 5.488, -15.277], [-2.238, 3.321, -14.929], [-5.042, 9.741, -14.726], [-8.549, 10.137, -14.797], [-4.453, 6.975, -14.715], [-2.201, 6.261, -14.294], [-2.234, 10.4, -13.287], [-6.759, 11.12, -12.627], [-10.906, 11.042, -12.367], [-6.664, 8.482, -12.374], [-0.65, 0.825, -12.46], [-8.938, 13.109, -12.38], [-0.191, 5.018, -12.543], [1.513, 2.828, -12.015], [-2.546, 3.144, -12.036], [-3.642, 5.803, -11.993], [-9.14, 8.913, -11.453], [-6.3, 6.689, -10.296], [-1.106, 7.274, -10.716], [-6.231, 9.834, -10.116], [-10.971, 11.552, -9.667], [1.684, 2.984, -9.326], [-8.774, 13.636, -9.399], [-0.624, 0.968, -9.365], [0.256, 6.418, -8.581], [-1.609, 3.778, -9.45], [-3.989, 6.177, -8.93], [-8.542, 10.112, -8.772], [-4.14, 10.335, -8.67], [-8.354, 8.216, -7.235], [-8.32, 12.255, -7.457], [-4.248, 4.27, -7.282], [-4.094, 8.18, -7.398], [0.032, 0.262, -7.178], [0.249, 4.329, -7.285], [-6.315, 12.439, -5.963], [-10.348, 12.467, -5.98], [-2.114, 8.32, -5.912], [-6.202, 8.282, -5.981], [2.185, 4.158, -5.848], [-2.005, 4.168, -6.011], [-6.231, 10.385, -4.323], [-10.385, 10.385, -4.323], [-2.077, 6.231, -4.323], [-6.231, 6.231, -4.323], [2.077, 2.077, -4.323], [-2.077, 2.077, -4.323], [-4.154, 10.385, -2.726], [-8.308, 10.385, -2.726], [0.0, 6.231, -2.726], [-4.154, 6.231, -2.726], [-8.308, 14.54, -2.726], [0.0, 2.077, -2.726], [-8.308, 8.308, -1.363], [-8.308, 12.462, -1.363], [-4.154, 4.154, -1.363], [-4.154, 8.308, -1.363], [0.0, 0.0, -1.363], [0.0, 4.154, -1.363], [-6.231, 12.462, 0.0], [-10.385, 12.462, 0.0], [-2.077, 8.308, 0.0], [-6.231, 8.308, 0.0], [2.077, 4.154, 0.0], [-2.077, 4.154, 0.0], [-6.231, 10.385, 1.597], [-10.385, 10.385, 1.597], [-2.077, 6.231, 1.597], [-6.231, 6.231, 1.597], [2.077, 2.077, 1.597], [-2.077, 2.077, 1.597], [-4.154, 10.385, 3.195], [-8.308, 10.385, 3.195], [0.0, 6.231, 3.195], [-4.154, 6.231, 3.195], [-8.308, 14.54, 3.195], [0.0, 2.077, 3.195], [-8.308, 8.308, 4.557], [-8.308, 12.462, 4.557], [-4.154, 4.154, 4.557], [-4.154, 8.308, 4.557], [0.0, 0.0, 4.557], [0.0, 4.154, 4.557], [-6.259, 12.44, 5.997], [-10.388, 12.432, 5.927], [-2.044, 8.335, 5.964], [-6.228, 8.341, 5.915], [2.065, 4.103, 5.946], [-2.071, 4.188, 5.917], [-1.886, 6.246, 7.523], [-6.221, 6.303, 7.504], [-2.048, 2.096, 7.45], [-10.396, 14.453, 7.553], [-6.37, 14.561, 7.55], [-6.299, 10.329, 7.599], [-4.027, 6.358, 9.031], [-0.097, 1.676, 9.11], [-4.113, 10.496, 9.181], [-8.474, 10.229, 9.228], [0.114, 6.051, 9.294], [-8.347, 14.554, 9.38], [-3.745, 4.24, 10.194], [-7.836, 12.358, 10.286], [1.795, 3.752, 10.406], [-3.785, 8.443, 10.405], [-5.237, 12.391, 10.456], [-1.252, 4.224, 11.268], [-0.676, 1.822, 11.422], [-1.558, 8.438, 11.905], [-6.954, 15.171, 12.106], [0.722, 6.505, 12.422], [-5.265, 8.545, 12.374], [-3.558, 6.24, 12.523], [1.338, 1.437, 12.751], [-6.999, 10.791, 12.779], [-3.176, 10.68, 12.92], [-8.85, 12.952, 12.824], [-5.047, 12.995, 12.917], [0.553, 3.691, 13.162], [2.818, 4.604, 13.345], [-1.394, 5.114, 13.889], [-11.772, 12.263, 14.584], [-9.087, 11.644, 15.05], [-3.287, 5.758, 15.344], [-5.823, 11.03, 15.353], [-1.083, 7.858, 15.207], [-4.552, 8.364, 15.286], [-7.072, 13.682, 15.25], [-10.277, 15.031, 15.444], [0.619, 5.251, 15.49], [-1.351, 2.71, 15.486], [-2.481, 10.431, 15.518], [-7.835, 8.957, 15.493], [-8.864, 14.274, 17.721], [-9.594, 9.437, 17.617], [0.226, 2.586, 17.772], [-2.755, 8.046, 17.656], [-3.394, 3.284, 17.636], [-6.122, 8.669, 17.787], [-10.956, 12.209, 17.499], [-7.538, 11.469, 17.666], [2.162, 4.731, 18.108], [-4.814, 5.984, 17.784], [-1.336, 5.426, 17.662], [-4.109, 10.761, 17.8], [-9.244, 11.777, 20.047], [-5.776, 11.16, 20.098], [-0.061, -0.337, 20.074], [-3.102, 5.765, 20.191], [0.292, 5.371, 20.196], [-6.496, 6.378, 20.2], [-7.103, 13.784, 19.952], [-7.835, 9.122, 20.049], [1.715, 1.931, 20.137], [-1.053, 7.878, 20.109], [-1.68, 3.266, 20.115], [-4.404, 8.422, 20.153]]}, "structure_relaxed_in_r2scan": {"lattice_angstrom": [[4.154, 4.154, 0.0], [-12.462, 12.462, 0.0], [3.668, -4.104, 37.469]], "species": ["Y", "Ir", "Ir", "Y", "Ir", "Ir", "Y", "Ir", "Y", "Y", "Y", "Ir", "As", "As", "As", "As", "Ir", "Y", "Y", "In", "As", "As", "Y", "Y", "In", "In", "In", "In", "In", "As", "As", "As", "Y", "As", "As", "As", "Ga", "Ga", "Ga", "Ga", "Ga", "Ga", "As", "As", "As", "As", "As", "As", "In", "In", "In", "In", "In", "In", "As", "As", "As", "As", "As", "As", "Ga", "Ga", "Ga", "Ga", "Ga", "Ga", "As", "As", "As", "As", "As", "As", "In", "In", "In", "In", "In", "In", "As", "As", "As", "As", "As", "As", "Ga", "Ga", "Ga", "Ga", "Ga", "Ga", "As", "As", "As", "As", "As", "As", "In", "In", "In", "In", "In", "In", "As", "As", "As", "As", "As", "As", "Ga", "Ga", "Y", "Ga", "Ga", "Ga", "Ir", "As", "Y", "Y", "As", "Y", "Ga", "Y", "Y", "As", "As", "Ir", "As", "As", "Ir", "Ir", "Ir", "Ir", "Y", "Y", "Y", "Y", "Ir", "Y", "Ir", "Y", "Ir", "Ir", "Ir", "Ir", "Ir", "Ir", "Y", "Y", "Y", "Y", "Y", "Y", "Ir", "Ir", "Ir", "Ir", "Ir", "Ir", "Y", "Y", "Y", "Y", "Y", "Y"], "cartesian_positions_angstrom": [[-1.514, 8.779, -15.458], [-7.194, 7.691, -15.067], [-0.866, 0.93, -15.103], [-7.746, 15.014, -14.935], [-6.435, 12.365, -14.886], [-9.746, 12.942, -15.054], [1.254, 2.991, -14.832], [-0.109, 5.541, -15.152], [-2.241, 3.415, -14.873], [-5.03, 9.779, -14.7], [-8.528, 10.206, -14.778], [-4.436, 7.006, -14.74], [-2.18, 6.379, -14.164], [-2.207, 10.475, -13.205], [-6.827, 11.183, -12.57], [-11.053, 11.059, -12.161], [-6.748, 8.587, -12.388], [-0.679, 0.856, -12.311], [-9.058, 13.112, -12.32], [-0.249, 5.035, -12.414], [1.406, 2.896, -11.928], [-2.678, 3.101, -12.011], [-3.715, 5.733, -11.989], [-9.196, 8.992, -11.432], [-6.304, 6.75, -10.312], [-1.23, 7.276, -10.731], [-6.27, 9.9, -10.111], [-11.083, 11.499, -9.506], [1.576, 2.964, -9.247], [-8.977, 13.589, -9.342], [-0.828, 1.019, -9.304], [0.119, 6.445, -8.571], [-1.712, 3.793, -9.412], [-3.988, 6.196, -8.902], [-8.561, 10.112, -8.72], [-4.139, 10.341, -8.685], [-8.344, 8.203, -7.234], [-8.369, 12.248, -7.432], [-4.261, 4.287, -7.256], [-4.097, 8.196, -7.405], [0.067, 0.12, -7.253], [0.273, 4.373, -7.27], [-6.316, 12.438, -5.962], [-10.348, 12.464, -5.924], [-2.133, 8.329, -5.887], [-6.195, 8.282, -5.97], [2.218, 4.148, -5.838], [-2.002, 4.168, -6.002], [-6.231, 10.385, -4.323], [-10.385, 10.385, -4.323], [-2.077, 6.231, -4.323], [-6.231, 6.231, -4.323], [2.077, 2.077, -4.323], [-2.077, 2.077, -4.323], [-4.154, 10.385, -2.726], [-8.308, 10.385, -2.726], [0.0, 6.231, -2.726], [-4.154, 6.231, -2.726], [-8.308, 14.54, -2.726], [0.0, 2.077, -2.726], [-8.308, 8.308, -1.363], [-8.308, 12.462, -1.363], [-4.154, 4.154, -1.363], [-4.154, 8.308, -1.363], [0.0, 0.0, -1.363], [0.0, 4.154, -1.363], [-6.231, 12.462, 0.0], [-10.385, 12.462, 0.0], [-2.077, 8.308, 0.0], [-6.231, 8.308, 0.0], [2.077, 4.154, 0.0], [-2.077, 4.154, 0.0], [-6.231, 10.385, 1.597], [-10.385, 10.385, 1.597], [-2.077, 6.231, 1.597], [-6.231, 6.231, 1.597], [2.077, 2.077, 1.597], [-2.077, 2.077, 1.597], [-4.154, 10.385, 3.195], [-8.308, 10.385, 3.195], [0.0, 6.231, 3.195], [-4.154, 6.231, 3.195], [-8.308, 14.54, 3.195], [0.0, 2.077, 3.195], [-8.308, 8.308, 4.557], [-8.308, 12.462, 4.557], [-4.154, 4.154, 4.557], [-4.154, 8.308, 4.557], [0.0, 0.0, 4.557], [0.0, 4.154, 4.557], [-6.249, 12.454, 5.971], [-10.386, 12.467, 5.897], [-2.049, 8.333, 5.944], [-6.223, 8.339, 5.887], [2.068, 4.13, 5.918], [-2.068, 4.185, 5.905], [-1.871, 6.245, 7.527], [-6.195, 6.309, 7.498], [-1.982, 2.101, 7.478], [-10.401, 14.48, 7.545], [-6.347, 14.595, 7.529], [-6.264, 10.332, 7.574], [-4.021, 6.36, 9.026], [-0.061, 1.518, 9.118], [-4.1, 10.515, 9.149], [-8.423, 10.263, 9.14], [0.143, 6.071, 9.249], [-8.32, 14.588, 9.31], [-3.748, 4.219, 10.178], [-7.839, 12.385, 10.253], [1.775, 3.689, 10.371], [-3.784, 8.454, 10.372], [-5.26, 12.452, 10.348], [-1.287, 4.152, 11.28], [-0.712, 1.797, 11.424], [-1.559, 8.403, 11.878], [-6.985, 15.122, 12.154], [0.658, 6.415, 12.401], [-5.25, 8.516, 12.34], [-3.531, 6.212, 12.494], [1.289, 1.406, 12.826], [-6.952, 10.79, 12.835], [-3.155, 10.648, 12.888], [-8.89, 12.856, 12.709], [-5.002, 12.99, 12.757], [0.547, 3.675, 13.214], [2.889, 4.311, 13.084], [-1.42, 5.031, 13.955], [-11.874, 12.215, 14.633], [-9.232, 11.615, 15.14], [-3.373, 5.654, 15.299], [-6.0, 10.925, 15.468], [-1.18, 7.82, 15.182], [-4.651, 8.32, 15.267], [-7.175, 13.624, 15.251], [-10.337, 15.09, 15.488], [0.505, 5.221, 15.586], [-1.366, 2.483, 15.405], [-2.582, 10.391, 15.485], [-8.013, 8.877, 15.444], [-8.936, 14.227, 17.735], [-9.708, 9.313, 17.669], [0.122, 2.587, 17.768], [-2.843, 7.992, 17.658], [-3.505, 3.221, 17.63], [-6.258, 8.616, 17.774], [-11.048, 12.169, 17.529], [-7.683, 11.392, 17.7], [2.082, 4.692, 18.149], [-4.908, 5.938, 17.753], [-1.441, 5.345, 17.632], [-4.211, 10.693, 17.814], [-9.344, 11.716, 20.075], [-5.864, 11.088, 20.134], [-0.166, -0.429, 20.126], [-3.201, 5.725, 20.164], [0.174, 5.314, 20.164], [-6.599, 6.326, 20.208], [-7.199, 13.717, 20.006], [-7.934, 9.051, 20.091], [1.592, 1.853, 20.178], [-1.149, 7.823, 20.094], [-1.819, 3.231, 20.103], [-4.496, 8.365, 20.157]]}}, {"contact_face": "(100)", "contact_strains_percent": [-3.9, -3.9], "area_angstrom2": 86.3, "formula": "As40Ga20In18Ir32Y44", "electron_barrier_eV": -0.41, "hole_barrier_eV": 0.93, "interface_energy_J_per_m2": -0.24, "rough_electron_barriers_at_the_semiconductors_upper_and_lower_faces_from_the_field_in_its_middle_eV": [-0.58, -0.24], "depth_of_the_deepest_atom_whose_bonding_differs_from_the_bulks_angstrom": 4.7, "k_mesh": [4, 4, 1], "largest_force_eV_per_angstrom": 0.079, "relaxation_settled": true, "thickest_mixed_layer_angstrom": 1.7, "contact_atoms": 76, "contact_atoms_over_3.6_angstrom_from_the_semiconductors": 55, "structure_from_the_learned_potential": {"lattice_angstrom": [[4.154, 8.308, 0.0], [-8.308, 4.154, 0.0], [-1.008, -3.944, 40.878]], "species": ["Ir", "Ir", "Ir", "Ir", "Ir", "Ir", "Ir", "Ir", "Y", "Y", "Y", "Y", "Y", "Y", "Y", "Y", "As", "As", "As", "As", "In", "As", "Y", "Y", "In", "In", "Ga", "Ga", "Ga", "Ga", "Ga", "As", "As", "As", "As", "As", "In", "In", "In", "In", "In", "As", "As", "As", "As", "As", "Ga", "Ga", "Ga", "Ga", "Ga", "As", "As", "As", "As", "As", "In", "In", "In", "In", "In", "As", "As", "As", "As", "As", "Ga", "Ga", "Ga", "Ga", "Ga", "As", "As", "As", "As", "As", "In", "In", "In", "In", "In", "As", "As", "As", "As", "As", "Ga", "Ga", "Ga", "Ga", "Ga", "Y", "Y", "As", "As", "As", "As", "As", "Y", "Y", "Y", "Y", "Y", "Y", "Y", "Y", "Ir", "Ir", "Ir", "Ir", "Ir", "Ir", "Ir", "Ir", "Y", "Y", "Y", "Y", "Y", "Y", "Y", "Y", "Ir", "Ir", "Ir", "Ir", "Ir", "Ir", "Ir", "Ir", "Y", "Y", "Y", "Y", "Y", "Y", "Y", "Y", "Ir", "Ir", "Ir", "Ir", "Ir", "Ir", "Ir", "Ir", "Y", "Y", "Y", "Y", "Y", "Y", "Y", "Y"], "cartesian_positions_angstrom": [[-2.816, 10.437, -13.804], [-8.034, 5.222, -13.768], [-1.792, 7.261, -13.924], [-5.968, 9.35, -13.892], [-3.868, 3.155, -13.84], [-4.929, 6.217, -13.899], [1.324, 8.339, -13.798], [-0.811, 4.147, -13.837], [-4.942, 11.341, -12.163], [-0.718, 9.449, -12.157], [-3.799, 8.28, -12.217], [-6.95, 7.367, -12.164], [-6.057, 4.237, -11.912], [-2.924, 5.171, -12.16], [0.216, 6.28, -12.151], [-1.768, 2.023, -11.979], [-0.72, 4.161, -10.36], [-1.687, 7.612, -10.195], [-4.05, 3.074, -10.003], [-8.221, 4.04, -9.633], [-5.33, 9.378, -9.699], [-5.102, 6.501, -10.077], [-2.266, 10.104, -8.773], [-2.733, 5.488, -8.662], [-7.452, 6.364, -8.656], [0.629, 6.779, -8.84], [-4.107, 2.993, -7.25], [-4.401, 9.068, -7.115], [-0.038, -0.77, -7.128], [0.04, 4.458, -7.4], [0.1, 8.772, -7.171], [-6.136, 4.109, -6.106], [1.98, 4.176, -5.865], [2.144, 8.321, -5.877], [-2.13, 4.114, -6.075], [-2.173, 8.293, -6.052], [-2.077, 10.385, -4.323], [-6.231, 6.231, -4.323], [2.077, 6.231, -4.323], [-2.077, 2.077, -4.323], [-2.077, 6.231, -4.323], [-4.154, 2.077, -2.726], [-4.154, 6.231, -2.726], [-4.154, 10.385, -2.726], [0.0, 2.077, -2.726], [0.0, 6.231, -2.726], [-4.154, 4.154, -1.363], [-4.154, 8.308, -1.363], [0.0, 0.0, -1.363], [0.0, 4.154, -1.363], [0.0, 8.308, -1.363], [-6.231, 4.154, 0.0], [2.077, 4.154, 0.0], [2.077, 8.308, 0.0], [-2.077, 4.154, 0.0], [-2.077, 8.308, 0.0], [-2.077, 10.385, 1.597], [-6.231, 6.231, 1.597], [2.077, 6.231, 1.597], [-2.077, 2.077, 1.597], [-2.077, 6.231, 1.597], [-4.154, 2.077, 3.195], [-4.154, 6.231, 3.195], [-4.154, 10.385, 3.195], [0.0, 2.077, 3.195], [0.0, 6.231, 3.195], [-4.154, 4.154, 4.557], [-4.154, 8.308, 4.557], [0.0, 0.0, 4.557], [0.0, 4.154, 4.557], [0.0, 8.308, 4.557], [-6.234, 4.176, 5.933], [2.089, 4.131, 5.942], [2.064, 8.327, 5.936], [-2.079, 4.176, 5.953], [-2.074, 8.249, 5.944], [-2.148, 10.371, 7.44], [1.96, 6.232, 7.481], [-2.073, 2.094, 7.529], [-6.328, 6.224, 7.565], [-1.958, 6.216, 7.608], [-4.142, 6.132, 9.075], [-4.211, 10.61, 9.113], [-0.069, 10.113, 9.186], [-0.067, 2.303, 9.201], [0.09, 6.048, 9.328], [-5.444, 8.631, 10.221], [-4.181, 3.931, 10.374], [-0.034, 0.3, 10.528], [0.511, 8.061, 10.655], [0.452, 4.015, 11.077], [-2.298, 10.019, 11.14], [-3.658, 6.485, 11.763], [-6.235, 4.502, 11.876], [2.368, 8.517, 12.247], [-1.154, 7.678, 12.463], [-2.849, 3.795, 12.473], [-4.609, 9.167, 12.573], [1.358, 6.453, 14.241], [-0.809, 2.362, 14.226], [-3.866, 11.645, 14.282], [0.311, 9.589, 14.329], [-5.978, 7.465, 14.442], [-4.902, 4.352, 14.492], [-1.741, 5.479, 14.508], [-2.801, 8.554, 14.664], [2.371, 8.541, 16.017], [0.309, 4.385, 16.05], [-7.061, 5.414, 16.067], [-3.887, 6.438, 16.136], [-1.767, 10.644, 16.138], [-4.968, 9.631, 16.14], [-2.773, 3.308, 16.136], [-0.64, 7.507, 16.193], [-5.944, 7.498, 17.983], [-4.899, 4.386, 17.998], [-1.77, 5.421, 18.005], [-0.741, 2.306, 17.939], [-3.87, 11.662, 17.958], [-2.821, 8.541, 18.046], [0.319, 9.578, 17.98], [1.348, 6.463, 17.971], [-4.896, 9.577, 19.779], [-3.859, 6.46, 19.767], [-0.732, 7.5, 19.775], [0.303, 4.38, 19.76], [-6.977, 5.424, 19.755], [-1.779, 10.62, 19.758], [-2.81, 3.347, 19.769], [2.384, 8.54, 19.76], [-5.931, 7.498, 21.582], [-4.892, 4.386, 21.576], [-1.772, 5.424, 21.583], [-0.733, 2.308, 21.568], [-3.852, 11.654, 21.572], [-2.816, 8.537, 21.597], [0.302, 9.576, 21.571], [1.342, 6.457, 21.583], [-4.894, 9.574, 23.4], [-3.849, 6.466, 23.4], [-0.735, 7.494, 23.386], [0.308, 4.386, 23.401], [-6.967, 5.423, 23.388], [-1.781, 10.612, 23.378], [-2.807, 3.348, 23.37], [2.381, 8.53, 23.36], [-5.925, 7.5, 25.179], [-4.879, 4.377, 25.148], [-1.762, 5.434, 25.175], [-0.744, 2.299, 25.161], [-3.864, 11.653, 25.168], [-2.82, 8.541, 25.213], [0.306, 9.558, 25.149], [1.352, 6.462, 25.213]]}, "structure_relaxed_in_r2scan": {"lattice_angstrom": [[4.154, 8.308, 0.0], [-8.308, 4.154, 0.0], [-1.011, -3.912, 40.964]], "species": ["Ir", "Ir", "Ir", "Ir", "Ir", "Ir", "Ir", "Ir", "Y", "Y", "Y", "Y", "Y", "Y", "Y", "Y", "As", "As", "As", "As", "In", "As", "Y", "Y", "In", "In", "Ga", "Ga", "Ga", "Ga", "Ga", "As", "As", "As", "As", "As", "In", "In", "In", "In", "In", "As", "As", "As", "As", "As", "Ga", "Ga", "Ga", "Ga", "Ga", "As", "As", "As", "As", "As", "In", "In", "In", "In", "In", "As", "As", "As", "As", "As", "Ga", "Ga", "Ga", "Ga", "Ga", "As", "As", "As", "As", "As", "In", "In", "In", "In", "In", "As", "As", "As", "As", "As", "Ga", "Ga", "Ga", "Ga", "Ga", "Y", "Y", "As", "As", "As", "As", "As", "Y", "Y", "Y", "Y", "Y", "Y", "Y", "Y", "Ir", "Ir", "Ir", "Ir", "Ir", "Ir", "Ir", "Ir", "Y", "Y", "Y", "Y", "Y", "Y", "Y", "Y", "Ir", "Ir", "Ir", "Ir", "Ir", "Ir", "Ir", "Ir", "Y", "Y", "Y", "Y", "Y", "Y", "Y", "Y", "Ir", "Ir", "Ir", "Ir", "Ir", "Ir", "Ir", "Ir", "Y", "Y", "Y", "Y", "Y", "Y", "Y", "Y"], "cartesian_positions_angstrom": [[-2.823, 10.4, -13.838], [-8.045, 5.185, -13.802], [-1.8, 7.231, -13.968], [-5.969, 9.336, -13.929], [-3.872, 3.111, -13.881], [-4.924, 6.188, -13.939], [1.326, 8.302, -13.844], [-0.803, 4.123, -13.874], [-4.925, 11.281, -12.134], [-0.731, 9.428, -12.169], [-3.792, 8.222, -12.215], [-6.927, 7.346, -12.183], [-6.054, 4.226, -11.909], [-2.929, 5.116, -12.189], [0.188, 6.272, -12.167], [-1.768, 1.97, -11.987], [-0.701, 4.113, -10.464], [-1.69, 7.561, -10.205], [-4.036, 3.007, -10.022], [-8.243, 4.037, -9.606], [-5.326, 9.278, -9.698], [-5.137, 6.452, -10.055], [-2.284, 10.096, -8.836], [-2.71, 5.394, -8.739], [-7.566, 6.433, -8.749], [0.638, 6.781, -8.862], [-4.118, 2.969, -7.184], [-4.392, 9.067, -7.107], [-0.021, -0.778, -7.081], [0.062, 4.473, -7.378], [0.08, 8.734, -7.19], [-6.155, 4.123, -6.058], [1.989, 4.182, -5.83], [2.136, 8.328, -5.861], [-2.132, 4.13, -6.061], [-2.171, 8.316, -6.001], [-2.077, 10.385, -4.323], [-6.231, 6.231, -4.323], [2.077, 6.231, -4.323], [-2.077, 2.077, -4.323], [-2.077, 6.231, -4.323], [-4.154, 2.077, -2.726], [-4.154, 6.231, -2.726], [-4.154, 10.385, -2.726], [0.0, 2.077, -2.726], [0.0, 6.231, -2.726], [-4.154, 4.154, -1.363], [-4.154, 8.308, -1.363], [0.0, 0.0, -1.363], [0.0, 4.154, -1.363], [0.0, 8.308, -1.363], [-6.231, 4.154, 0.0], [2.077, 4.154, 0.0], [2.077, 8.308, 0.0], [-2.077, 4.154, 0.0], [-2.077, 8.308, 0.0], [-2.077, 10.385, 1.597], [-6.231, 6.231, 1.597], [2.077, 6.231, 1.597], [-2.077, 2.077, 1.597], [-2.077, 6.231, 1.597], [-4.154, 2.077, 3.195], [-4.154, 6.231, 3.195], [-4.154, 10.385, 3.195], [0.0, 2.077, 3.195], [0.0, 6.231, 3.195], [-4.154, 4.154, 4.557], [-4.154, 8.308, 4.557], [0.0, 0.0, 4.557], [0.0, 4.154, 4.557], [0.0, 8.308, 4.557], [-6.228, 4.168, 5.914], [2.089, 4.141, 5.927], [2.065, 8.34, 5.915], [-2.081, 4.185, 5.94], [-2.074, 8.252, 5.922], [-2.129, 10.359, 7.438], [1.976, 6.253, 7.479], [-2.061, 2.102, 7.531], [-6.337, 6.218, 7.546], [-1.96, 6.23, 7.618], [-4.163, 6.169, 9.046], [-4.186, 10.603, 9.077], [-0.064, 10.128, 9.15], [-0.061, 2.315, 9.182], [0.104, 6.053, 9.295], [-5.369, 8.575, 10.155], [-4.211, 3.933, 10.372], [-0.029, 0.301, 10.505], [0.489, 8.067, 10.633], [0.515, 4.031, 11.074], [-2.29, 10.052, 11.168], [-3.654, 6.48, 11.745], [-6.256, 4.565, 11.866], [2.355, 8.515, 12.188], [-1.167, 7.671, 12.422], [-2.865, 3.758, 12.434], [-4.636, 9.173, 12.519], [1.378, 6.476, 14.238], [-0.834, 2.335, 14.236], [-3.868, 11.647, 14.27], [0.306, 9.57, 14.313], [-5.979, 7.46, 14.407], [-4.895, 4.34, 14.462], [-1.742, 5.466, 14.475], [-2.82, 8.546, 14.63], [2.37, 8.537, 16.026], [0.308, 4.385, 16.036], [-7.043, 5.411, 16.061], [-3.889, 6.433, 16.147], [-1.77, 10.631, 16.134], [-4.966, 9.62, 16.119], [-2.786, 3.315, 16.12], [-0.66, 7.502, 16.175], [-5.946, 7.493, 17.97], [-4.901, 4.383, 17.989], [-1.775, 5.423, 17.994], [-0.742, 2.306, 17.927], [-3.87, 11.66, 17.936], [-2.828, 8.539, 18.034], [0.308, 9.575, 17.962], [1.342, 6.46, 17.959], [-4.901, 9.574, 19.782], [-3.863, 6.46, 19.79], [-0.738, 7.499, 19.785], [0.3, 4.38, 19.766], [-6.978, 5.422, 19.764], [-1.783, 10.618, 19.773], [-2.814, 3.346, 19.767], [2.378, 8.538, 19.756], [-5.935, 7.496, 21.605], [-4.894, 4.385, 21.591], [-1.777, 5.422, 21.6], [-0.74, 2.306, 21.576], [-3.857, 11.655, 21.582], [-2.822, 8.537, 21.616], [0.299, 9.575, 21.581], [1.338, 6.459, 21.598], [-4.897, 9.575, 23.426], [-3.854, 6.465, 23.427], [-0.74, 7.494, 23.413], [0.304, 4.384, 23.426], [-6.973, 5.422, 23.409], [-1.784, 10.612, 23.412], [-2.812, 3.346, 23.398], [2.379, 8.532, 23.38], [-5.93, 7.496, 25.241], [-4.885, 4.379, 25.195], [-1.768, 5.433, 25.222], [-0.752, 2.297, 25.204], [-3.869, 11.659, 25.213], [-2.829, 8.542, 25.263], [0.305, 9.55, 25.192], [1.354, 6.462, 25.257]]}}], "notes_on_the_results": {"notes": ["in cells 1 and 3 the two interfaces together are rich in the semiconductor's anions, as the search could choose among a face's endings and add atoms; a real contact with fewer to draw on could have another barrier", "at electron barriers under 0.17 eV the Fermi level is inside r²SCAN's own conduction band, whose electrons may hold the barrier up", "in all of its cells the two crystals have mixed, so the interface isn't abrupt: the barrier there is that of the mixed layer found, and not of the contact's own crystal and face, and the interface energy includes the heat of that reaction, as far as this thin cell and short search let it go", "the search could add or remove atoms at the chemical potentials given, as if from a reservoir, and the interface energy includes what that gained; had the two crystals been their only source, with pure elements left over or the alloy's proportions shifted, the same cells would give 0.54 J/m², or less if those elements reacted in turn", "along (001) this ordered alloy is a stack of pure planes, and the search tried only three of each face's four endings, so which parent compound's layer meets the contact, and a surplus of up to a plane, may come from that limit or from only a slight preference", "the calculated gap is 0.2 to 0.4 eV narrower than the measured one"]}, "run_times": ["structure search with the learned potential PET-MAD, 5 runs (137 to 165 atoms): 515 to 771 s each on 16 vCPUs (AMD EPYC, Intel Xeon).", "r²SCAN relaxation in our DFT code (165 atoms): 136 s on 60 vCPUs (Intel Xeon).", "r²SCAN single point in our DFT code (165 atoms): 393 s on 60 vCPUs (Intel Xeon).", "r²SCAN relaxation in our DFT code, 3 runs (137 to 164 atoms): 240 to 771 s each on 16 vCPUs (AMD EPYC, Intel Xeon).", "r²SCAN single point in our DFT code, 3 runs (137 to 164 atoms): 138 to 513 s each on 60 vCPUs (AMD EPYC, Intel Xeon)."]}